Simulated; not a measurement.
{"formula": "RbAgFe2Cl8", "space_group": "C2/m", "property": "altermagnetism and spin splitting", "method": {"name": "r²SCAN+U+rVV10 (U = 2.5 eV on Fe)", "program": "dft", "known_error": "Its classing of a given order agreed with a second analysis for all 137 antiferromagnets in our tests, so it is as sure as the calculated order and structure."}, "notes": ["These values belong to the calculated collinear order, which may well not be the real one, and another order would have others.", "The remaining notes are on the crystal's structure and ground state.", "In our tests on five chlorides and bromides, the gap in r²SCAN with a U was up to 1.5 eV too narrow.", "r²SCAN+U+rVV10 can choose the wrong magnetic order, or give one to a crystal that really has none."], "values": {"is_altermagnet": false, "largest_spin_moment_within_a_sphere_μB": 3.88}, "structure": {"cell": {"a": 10.159, "b": 7.299, "c": 9.311, "beta": 100.45}, "sites": [["Rb", "2a", 0, 0, 0], ["Ag", "2c", 0, 0, 0.5], ["Fe", "4i", 0.4038, 0, 0.716], ["Cl", "4i", 0.2603, 0, 0.5082], ["Cl", "4i", 0.3184, 0, 0.9175], ["Cl", "8j", 0.0345, 0.255, 0.7189]], "relaxed_in": "r²SCAN+U+rVV10 (U = 2.5 eV on Fe)", "starting_structure": "a calculated one from the Alexandria database"}, "ground_state": {"method": "r²SCAN+U+rVV10", "program": "dft", "energy_above_hull_meV_per_atom": 24, "magnetic_order": "antiferromagnetic"}, "notes_on_the_results": {"notes": ["In the calculated order, spins are parallel out to 5.30 Å, and opposed in half of the Fe–Fe pairs at 5.89 Å and in half at 6.25 Å. The real crystal's pattern can be another.", "It isn't an altermagnet, since a translation takes one spin's atoms to the other's, which makes the two spins' bands the same at every k-point. None of the orders that were searched is one."]}}